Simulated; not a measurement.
{"film": "amorphous In–Zn oxide (In:Zn = 1:5)", "defect": "one added H", "method": "Plane-wave PAW DFT in VASP 6.6.1, with the potentials In_d, Ga_d_GW, Zn, O and H, at 450 eV, in a periodic amorphous cell of about 72 metal atoms, made self-consistent at the one k-point (¼, ¼, ¼). Each run begins with a rough one in PBEsol, which in a charged cell gives a BRMIX warning, as it starts from neutral atoms. Every run is a single point at a structure that r²SCAN relaxed in our DFT code, in a cell that a learned potential had quenched. A defect's structure is a minimum from a search about one site. It needn't be the lowest there, nor its charge the stable one. The cell has one defect for about 100 O, and a uniform background cancels any charge. Its O are matched to the perfect film's by the least movement, which also names any vacant site, and a distance from the defect is from the nearest of that site and its H. r²SCAN and LAK are meta-GGAs, and HSE06 is a screened hybrid. A quadrupole coupling, as NMR sees it, is C_Q = eQV_zz/h, where V_zz is the largest principal value in size of the electric field gradient at the nucleus, with the atoms at rest and no spin. η is that tensor's asymmetry, from 0 to 1, and near 1 the sign of C_Q means little. Q is 2.85783 for ²H, −25.58 for ¹⁷O, 772 for ¹¹⁵In, 107 for ⁷¹Ga and 122 for ⁶⁷Zn, in mb (Pyykkö, Mol. Phys. 116, 1328, 2018), the last good to 8%. The cores are frozen, so their polarisation is left out. The atoms described are any H, any hydroxyl's O, the nearest metal to any H on metal and, where electrons are trapped, the nearby metal or pair of metals whose spheres gain most s electrons in r²SCAN. Beside an H, those must also match the metals that hold the electrons in our DFT code. If that leaves no O or no metal, the most changed one is added, which is that within 4 Å whose 1s level the defect moves most, up or down. In, Ga and Zn count as bonded to O within 2.65, 2.35 and 2.5 Å, and to H within 2.45, 2.2 and 2.25, and H to O within 1.3.", "film's_making": "The film is modelled by 6 cubic, periodic and stoichiometric cells of 150 atoms, with no surface and no hydrogen of their own. A learned potential cooled each from a melt, at 30 K/ps from 1,900 to 700 K, at no pressure. Most compositions were cooled more slowly, but those like this one then tend to crystallise. 2 more of this film's cells were dropped for beginning to crystallise. r²SCAN relaxed the cells to zero pressure, though a cube keeps a shear stress of about 1 GPa, and aged them: it put a vacancy (neutral, and +2) or a proton at each O, or a hydride beside each metal atom, relaxed, undid that and relaxed again, and kept any form that was over 0.04 eV lower with no O–O or metal–metal bond. A wider search can still find lower ones. A sputtered or ALD film isn't made so, and its structure may differ.", "known_errors": "Against PySCF's r²SCAN with all electrons in 11 small molecules, the gradients at In, Ga and Zn were on average 10 to 12% too small with the usual potentials, and 2 to 4% with semicore ones, which free the next s and p shells. With either they were about 4% too small at O, and 3% too large at H. In four cells of amorphous InGaZnO₄, semicore potentials raised In's by 10%, Ga's by 9% and Zn's by 4%. No value here is corrected for that. In five defects' cells with the usual potentials, a cutoff of 600 eV or four k-points moved an element's in r²SCAN by under 1% on average. No larger cell was tried, and no second code has repeated a film.", "lab_check": "Against seven measured couplings of Zn, Ga and O in crystalline oxides and hydroxides, r²SCAN's median miss was 20%, which misses our bar of 15%, LAK's 20% and HSE06's 18%. r²SCAN's were 20 to 26% too small at three Ga, 43% at the one Zn, and up to 17% too large at three O. With semicore potentials, which we tried afterwards, its median miss was 18%. We found none at In or H, or in a film.", "series": "Quadrupole couplings: added H atoms in amorphous In–Zn oxide (In:Zn = 1:5)", "cell": {"name": "cell 6, site 99", "atoms_with_no_defect": "In12 Zn60 O78", "side_Å": 12.22, "film's_density_g/cm³": 5.92}, "charge": "−1", "hydrogen_is": "H on metal", "atoms_within_4_Å_of_the_defect_or_described_below,_by_their_numbers_in_this_cell,_xyz_in_Å": "H 150: 0.00 0.00 0.00; Zn 27: -1.11 -0.88 -0.86; Zn 36: 0.89 -0.91 1.09; O 131: -0.24 2.58 0.27; O 147: 2.15 -1.72 -0.21; O 130: -0.53 -2.05 1.82; O 79: -2.23 0.54 -1.66; Zn 70: -1.51 2.27 -1.07; O 127: -0.33 -1.63 -2.50; Zn 59: 1.56 -1.75 -2.02; O 115: -2.74 -1.57 0.04; Zn 69: 1.62 2.75 0.36; O 125: 2.44 -0.37 2.16; O 99: -1.20 0.12 3.10; Zn 16: -2.43 -1.33 1.96; Zn 25: 3.43 -0.16 -0.53; O 74: 2.02 0.07 -2.85; O 124: 3.15 1.76 -0.50; Zn 22: -0.09 1.75 3.25; O 78: 0.72 2.88 -2.51; O 135: 1.55 2.57 2.47; Zn 43: 0.37 -0.23 -3.87; In 2: -3.87 0.47 -0.34; Zn 26: -1.60 3.32 1.37; O 138: -3.10 2.51 0.28", "about_this_form": ["This form came from a search for H on metal, which usually isn't the lowest at this charge: in r²SCAN a hydroxyl beside a metal–metal bond is often lower."], "nuclei": [{"nucleus": "²H of atom 150", "is": "an H on metal", "neighbours_(and_how_many_O_each_metal_has)": "Zn at 1.66 Å (3 O), Zn at 1.68 Å (3 O); nearest O at 2.60 and 2.76 Å", "C_Q_MHz": {"r²SCAN": 0.057, "LAK": 0.058, "HSE06": 0.059}, "η": {"r²SCAN": 0.56, "LAK": 0.56, "HSE06": 0.56}}, {"nucleus": "¹⁷O of atom 130", "is": "the most changed O within 4 Å", "neighbours_(and_how_many_O_each_metal_has)": "Zn at 1.89 Å (4 O), Zn at 1.94 Å (4 O), Zn at 1.96 Å (3 O), Zn at 2.04 Å (5 O)", "from_the_defect_Å": 2.79, "in_the_perfect_film": "Zn at 1.87 Å (3 O), Zn at 1.97 Å (4 O), Zn at 2.04 Å (4 O), Zn at 2.19 Å (5 O)", "moved_from_there_Å": 0.75, "in_the_perfect_film_in_r²SCAN": {"C_Q_MHz": 3.12, "η": 0.49}, "C_Q_MHz": {"r²SCAN": 2.49, "LAK": 2.42, "HSE06": 2.51}, "η": {"r²SCAN": 0.71, "LAK": 0.7, "HSE06": 0.72}}, {"nucleus": "⁶⁷Zn of atom 27", "is": "the nearest metal to an H on metal", "neighbours": "O at 1.97, 1.98 and 1.99 Å; H at 1.66 Å; nearest metal Zn at 2.80 Å", "from_the_defect_Å": 1.66, "in_the_perfect_film": "O at 1.96, 2.00, 2.00 and 2.04 Å; nearest metal Zn at 2.98 Å", "moved_from_there_Å": 0.47, "in_the_perfect_film_in_r²SCAN": {"C_Q_MHz": 30.5, "η": 0.41}, "C_Q_MHz": {"r²SCAN": 12.1, "LAK": 12.5, "HSE06": 12.7}, "η": {"r²SCAN": 0.46, "LAK": 0.44, "HSE06": 0.44}}], "other_atoms_within_4_Å": {"columns": "the atom (and its neighbours), its distance from the defect in Å, C_Q in MHz in the perfect film in r²SCAN, the same here in r²SCAN, LAK and HSE06, and η here in r²SCAN", "rows": ["Zn 36 (3 O and 1 H, was 3 O) 1.68 50.7 18.8 19.1 19.4 0.70", "O 131 (Zn3) 2.60 -2.72 4.47 4.22 4.63 0.76", "O 147 (Zn4) 2.76 -1.88 2.16 2.18 2.17 0.89", "O 79 (InZn3) 2.83 1.02 1.85 1.80 1.90 0.68", "Zn 70 (4 O) 2.93 -25.0 -28.1 -28.5 -29.6 0.35", "O 127 (Zn4) 3.00 3.69 2.71 2.61 2.78 0.40", "Zn 59 (4 O) 3.10 19.5 22.1 22.5 22.5 0.46", "O 115 (In2Zn2) 3.16 -2.45 2.55 2.49 2.61 0.90", "Zn 69 (4 O) 3.21 -23.2 -22.7 -23.0 -23.9 0.64", "O 125 (In2Zn) 3.28 4.84 4.58 4.34 4.79 0.31", "O 99 (InZn3) 3.33 5.01 4.56 4.34 4.70 0.58", "Zn 16 (5 O) 3.39 -19.8 24.6 25.0 24.6 0.36", "Zn 25 (4 O) 3.47 16.5 -17.0 -17.4 -17.6 0.93", "O 74 (InZn3) 3.49 -2.71 -2.42 -2.23 -2.57 0.34", "O 124 (InZn3) 3.65 -2.93 -2.67 -2.56 -2.71 0.07", "Zn 22 (4 O) 3.69 15.2 16.1 16.3 -16.7 0.98", "O 78 (In2Zn) 3.88 3.42 4.34 4.09 4.53 0.79", "O 135 (InZn3) 3.89 2.28 2.41 2.34 2.51 0.72", "Zn 43 (4 O) 3.90 -27.1 -25.8 -26.1 -26.7 0.80", "In 2 (6 O) 3.91 156 141 141 147 0.59", "Zn 26 (4 O) 3.93 -12.3 19.0 19.4 19.3 0.78", "O 138 (InZn3) 3.99 3.53 3.22 3.04 3.32 0.32"]}, "run_times": ["r²SCAN ground state, with core levels and field gradients, in VASP, 2 runs (150 to 151 atoms): 378 to 516 s each on 16 vCPUs (AMD EPYC).", "LAK ground state, with core levels and field gradients, in VASP (151 atoms): 421 s on 16 vCPUs (Intel Xeon).", "HSE06 ground state, with core levels and field gradients, in VASP (151 atoms): 2,101 s on 16 vCPUs (AMD EPYC)."]}